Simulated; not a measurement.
{"formula": "Ba6Nd2Ti4O17", "space_group": "P6_3/mmc", "property": "electronic permittivity and Born charges", "method": {"name": "HSE06 perturbation theory, with the ions held, on the structure from r²SCAN", "program": "our DFT code", "known_error": "In our tests of HSE06 on 19 crystals without moments, the electronic permittivity was typically 2% from the measured one, and at worst 35% too low, but no tested crystal had 4f in the core."}, "notes": ["The indices and the reflectance, at normal incidence, hold well below the gap and above the vibrations, and the polarisability is by Clausius and Mossotti's relation. A single permittivity is a mean over directions, and the single index and the reflectance follow from the mean electronic permittivity. The principal indices are listed lowest first, and the birefringence is their spread.", "Tensors have x along a and y in the plane of a and b, and a Born tensor is that of the atom at its site's listed position, with a row for each direction of the field. An element's sites are numbered in the structure's order.", "The remaining notes are on the crystal's structure and ground state.", "Nd is calculated as trivalent, with its 4f electrons held in the core, so their moment and levels are left out. Its PAW file is pslibrary's, regenerated with an added f projector that was set by agreement with VASP.", "The gap in r²SCAN is usually too narrow, but the 4f levels that are left out, above all Pr's and Tb's, can really lie inside a wide gap, and make the real one narrower still."], "caution": "Some of these results are doubtful; see the notes after them.", "values": {"electronic_permittivity": 3.91, "refractive_index": 1.98, "principal_refractive_indices": [1.962, 1.962, 2.011], "birefringence": 0.049, "reflectance_below_the_gap": 0.108, "electronic_polarisability_Å3_per_formula_unit": 55.5, "electronic_permittivity_tensor": [[3.85, 0, 0], [0, 3.85, 0], [0, 0, 4.04]], "born_charges_e": [{"site": "Ba1", "mean": 2.74, "tensor": [[2.64, 0, 0], [0, 2.64, 0], [0, 0, 2.94]]}, {"site": "Ba2", "mean": 2.66, "tensor": [[2.92, 0, 0], [0, 2.92, 0], [0, 0, 2.15]]}, {"site": "Ba3", "mean": 2.79, "tensor": [[2.39, 0, 0], [0, 2.39, 0], [0, 0, 3.59]]}, {"site": "Ba4", "mean": 2.75, "tensor": [[2.98, 0, 0], [0, 2.98, 0], [0, 0, 2.3]]}, {"site": "Nd", "mean": 4.75, "tensor": [[4.53, 0, 0], [0, 4.53, 0], [0, 0, 5.18]]}, {"site": "Ti1", "mean": 5.09, "tensor": [[4.96, 0, 0], [0, 4.96, 0], [0, 0, 5.34]]}, {"site": "Ti2", "mean": 3.81, "tensor": [[3.61, 0, 0], [0, 3.61, 0], [0, 0, 4.21]]}, {"site": "O1", "mean": -2.31, "tensor": [[-1.26, 0, 0], [0, -1.26, 0], [0, 0, -4.42]]}, {"site": "O2", "mean": -2.63, "tensor": [[-1.82, 0, 0], [0, -3.31, 0], [0, 0, -2.76]]}, {"site": "O3", "mean": -2.47, "tensor": [[-1.68, 0, 0], [0, -3.51, 1.05], [0, 1.07, -2.2]]}, {"site": "O4", "mean": -2.74, "tensor": [[-1.72, 0, 0], [0, -3.84, -1.34], [0, -1.17, -2.67]]}]}, "structure": {"cell": {"a": 6.003, "c": 30.245}, "sites": [["Ba", "2a", 0, 0, 0], ["Ba", "2b", 0, 0, 0.25], ["Ba", "4f", "1/3", "2/3", 0.0888], ["Ba", "4f", "1/3", "2/3", 0.6869], ["Nd", "4e", 0, 0, 0.1262], ["Ti", "4f", "1/3", "2/3", 0.2044], ["Ti", "4f", "1/3", "2/3", 0.5518], ["O", "4f", "1/3", "2/3", 0.0067], ["O", "6h", 0.4817, 0.9634, 0.25], ["O", "12k", 0.1701, 0.3402, 0.5742], ["O", "12k", 0.1783, 0.3566, 0.1712]], "relaxed_in": "r²SCAN", "starting_structure": "a measured one from the Crystallography Open Database"}, "ground_state": {"method": "r²SCAN", "program": "our DFT code", "energy_above_hull_meV_per_atom": 19, "magnetic_order_without_4f_moments": "none"}, "notes_on_the_results": {"notes": ["The structure's stability wasn't tested in HSE06. In r²SCAN a vibration at Γ is imaginary, at 80i cm⁻¹."]}, "run_times": {"this_property": ["Our DFT code, HSE06 single point (58 atoms, 9 k-points): 5.5 min on 16 vCPUs (Intel Xeon).", "Our DFT code, HSE06 DFPT permittivity and Born charges with their ground state (58 atoms, 9 k-points): 20 min on 32 vCPUs (Intel Xeon).", "Together these used 12 vCPU-hours."]}}